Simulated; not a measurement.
{"material": "amorphous Ga₂₆Te₃₈Se₃₆", "family": "infrared chalcogenide glasses", "design": {"base": "Te", "second": "Ga", "second_percent": 26, "third": "Se", "third_percent": 36, "fourth": null, "fourth_percent": 0}, "nominal_atomic_percent": {"Ga": 26.0, "Se": 36.0, "Te": 38.0}, "method": "One cell of this glass, which learned potentials quenched from the melt and DFT then relaxed. One cell's values scatter about the glass's. The melts were cooled under a load, which was chosen to bring six trial glasses near their measured densities. So fast a quench leaves more disorder than a real glass has, and the composition may really crystallise or unmix. The cells were relaxed in r²SCAN+rVV10 at one k-point, without spin, first by VASP and then more tightly by our DFT code, which moved this cell's atoms by up to 0.48 Å. The density, the neighbours, the spectrum and HSE06's levels are our DFT code's, of the cells as it left them. The moduli, the formation energy and any dielectric constant are VASP's, of the cells as VASP had left them. A cell counts as relaxed if no force is over 0.15 eV/Å. A learned potential proposes how the ions follow a strain or a field, and directions in which it slides are pinned. That can leave one cell's modulus a fifth too high. The moduli are Voigt's averages, an upper bound. Neighbours are counted within 0.4 Å of the sum of their covalent radii but not across four-membered rings, and their means are over the atoms. The mean bond length averages each kind of bond's median. The formation energy is from the elements' crystals and molecules, whose runs had their own cutoff and k-meshes, with no correction. The electrons' responses are plain r²SCAN's. The spectrum is our DFT code's, of independent electrons on a 2×2×2 mesh, with the empty bands raised by HSE06's shift. Tauc's line is fitted where α is 100,000 to 400,000 per cm. The index is at 1550 nm, from that spectrum alone. The index leaves out the defects' absorption, below the Tauc gap or under 0.25 eV in r²SCAN. From that cut up to the foot of the range of Tauc's fit, or to 0.2 eV above the cut if that is higher, ε₂ is capped by a curve of Tauc's form, (1 − cut/E)², which is scaled to meet the spectrum there, so that ε₂ falls to zero with no step. That shape is a choice. The cut, and the share of ε₂ that the cap keeps, are the whole glass's. A nearly gapless cell's index can be a fifth from the others'.", "check_against_measurements": {"summary": "Against measurements on chalcogenide films and glasses, this method's mean error, and its root-mean-square error in a change, were: density 3% low and 4% (32 cases, and 1 with no value); Young's modulus 14% low and 20% (32 cases); index 7% high and 11% (18 cases); dielectric constant κ 4% high and 24% (8 cases, and 2 with no value); Tauc gap 22% low and 29% (27 cases). Over amorphous materials of all sorts, they were 1% high and 2% for 50 bond lengths, and 1% high and 13% for 53 coordination numbers. Between like materials the Tauc gap did no better than predicting no change. There were too few cases to judge dielectric constant κ. No formation energy or thermal conductivity was compared. The check didn't have the cap on the spectrum, or our DFT code's relaxation, spectra and levels, so the errors with those are untested.", "properties": {"density": {"bar": "met", "least_change_taken_as_resolved": "10%"}, "Young's modulus": {"bar": "missed, with an error in a change of 20%, against a bar of 13% and 44% for predicting no change", "least_change_taken_as_resolved": "22%"}, "refractive index": {"bar": "missed, with an error in a change of 11%, against a bar of 3.5% and 22% for predicting no change", "least_change_taken_as_resolved": "13%"}, "mean bond length": {"bar": "missed, with an error in a change of 2.7% among films, against a bar of 2% and 22% for predicting no change", "least_change_taken_as_resolved": "4%"}, "mean coordination number": {"bar": "missed, with an error in a change of 13% (15% among films), against a bar of 10% and 69% for predicting no change", "least_change_taken_as_resolved": "17%"}}, "failed": {"Tauc gap, between like materials": "an error in a change of 29%, against a bar of 9% and 24% for predicting no change"}}, "atoms_in_the_cell": {"Ga": 26, "Se": 36, "Te": 38}, "density_g_per_cm3": 5.009, "youngs_modulus_gpa": null, "mean_coordination": 2.86, "mean_bond_length_angstrom": 2.56, "formation_energy_ev_per_atom": -0.307, "refractive_index": 3.197, "tauc_gap_ev": null, "bulk_modulus_gpa": null, "shear_modulus_gpa": null, "hse06_gap_between_levels_at_gamma_ev": 0.889, "failures": ["It gave no response to a field. As VASP had left it, its gap in r²SCAN is under 0.25 eV, which is too narrow for a finite field."], "structure_from_the_learned_potential": {"cubic_cell_side_angstrom": 14.634, "positions_angstrom": {"Ga": [[10.794, 11.831, 9.912], [0.705, 9.904, 14.057], [11.181, 13.427, 12.769], [0.242, 9.615, 6.849], [12.811, 7.328, 4.137], [7.989, 13.555, 11.184], [6.04, 3.455, 3.942], [8.541, 14.589, 7.686], [7.015, 7.123, 4.938], [4.073, 11.31, 0.77], [10.545, 13.604, 4.872], [4.423, 11.587, 4.364], [3.388, 5.108, 4.566], [3.689, 8.235, 6.301], [10.246, 0.415, 1.395], [2.675, 2.202, 2.676], [3.073, 12.401, 11.751], [12.231, 8.936, 0.513], [0.835, 10.233, 3.47], [3.9, 11.54, 7.668], [10.258, 11.968, 1.781], [3.668, 8.792, 12.541], [3.2, 0.438, 14.364], [8.452, 1.431, 4.262], [9.248, 8.329, 2.834], [14.49, 4.125, 4.115]], "Se": [[13.877, 8.649, 2.374], [8.459, 13.475, 1.407], [5.904, 7.593, 7.032], [3.005, 13.503, 4.789], [10.809, 1.123, 3.716], [3.651, 2.645, 13.388], [9.448, 0.354, 12.301], [4.47, 13.076, 13.603], [2.554, 13.399, 7.129], [7.071, 1.986, 2.411], [10.189, 11.127, 12.331], [8.593, 12.514, 9.053], [4.908, 9.287, 14.463], [2.4, 6.771, 12.444], [3.816, 2.736, 4.797], [12.445, 5.099, 3.412], [2.598, 6.027, 6.668], [5.475, 5.779, 3.466], [1.564, 5.587, 3.122], [1.86, 10.339, 11.917], [5.626, 12.006, 2.381], [0.229, 1.985, 2.984], [5.736, 11.142, 6.292], [8.145, 13.86, 5.391], [13.086, 10.286, 13.436], [3.664, 0.212, 2.013], [11.277, 9.881, 8.597], [10.677, 8.269, 4.836], [14.53, 7.448, 5.854], [14.538, 11.355, 5.337], [9.941, 9.679, 0.917], [10.206, 2.622, 0.445], [11.232, 11.604, 3.889], [14.385, 3.809, 6.513], [2.509, 9.486, 8.009], [7.239, 9.139, 3.734]], "Te": [[7.851, 6.732, 14.334], [12.562, 6.318, 7.832], [4.527, 5.192, 8.215], [0.773, 0.189, 13.354], [14.061, 0.302, 4.888], [5.063, 11.782, 10.09], [3.24, 9.132, 3.868], [12.086, 6.348, 0.116], [10.668, 4.806, 9.197], [5.128, 8.73, 10.297], [7.712, 3.322, 5.995], [1.459, 11.664, 1.269], [8.951, 5.827, 2.054], [7.654, 3.161, 12.259], [2.558, 4.117, 0.913], [1.747, 14.411, 10.821], [12.004, 13.668, 7.063], [11.924, 3.642, 11.874], [2.971, 2.97, 9.212], [7.708, 8.979, 11.216], [14.388, 6.951, 9.8], [0.881, 1.562, 6.866], [5.773, 4.294, 13.858], [7.192, 3.861, 9.634], [5.634, 0.038, 10.721], [6.187, 1.09, 8.217], [7.658, 11.434, 12.832], [10.749, 1.362, 7.841], [8.401, 6.432, 9.245], [13.726, 9.836, 9.258], [10.247, 6.582, 12.785], [12.776, 13.229, 10.74], [12.65, 2.476, 14.322], [0.868, 4.061, 10.679], [9.343, 5.861, 5.384], [12.206, 13.437, 0.549], [13.413, 2.321, 9.929], [1.135, 7.371, 14.61]]}}, "structure_relaxed_by_dft": {"cubic_cell_side_angstrom": 14.661, "positions_angstrom": {"Ga": [[10.805, 11.868, 9.962], [0.641, 9.905, 14.044], [11.128, 13.508, 12.775], [0.249, 9.631, 6.867], [12.791, 7.366, 4.271], [7.975, 13.63, 11.13], [6.029, 3.381, 3.866], [8.657, 0.007, 7.67], [6.906, 7.085, 4.794], [4.032, 11.341, 0.722], [10.702, 13.73, 4.823], [4.311, 11.469, 4.289], [3.336, 5.029, 4.518], [3.607, 8.172, 6.227], [10.308, 0.455, 1.37], [2.638, 2.154, 2.604], [3.06, 12.367, 11.732], [12.203, 9.078, 0.538], [0.75, 10.232, 3.414], [3.895, 11.476, 7.678], [10.337, 12.083, 1.791], [3.636, 8.748, 12.608], [3.137, 0.378, 14.371], [8.556, 1.458, 4.209], [9.45, 8.463, 2.917], [14.497, 4.031, 4.225]], "Se": [[13.796, 8.646, 2.405], [8.511, 13.55, 1.462], [5.864, 7.68, 6.878], [2.979, 13.595, 4.93], [10.927, 1.217, 3.673], [3.551, 2.626, 13.405], [9.377, 0.405, 12.324], [4.448, 13.078, 13.585], [2.486, 13.335, 7.252], [7.172, 1.993, 2.354], [10.146, 11.205, 12.372], [8.648, 12.584, 9.013], [4.835, 9.268, 14.552], [2.419, 6.692, 12.589], [3.807, 2.669, 4.717], [12.386, 5.078, 3.691], [2.604, 5.946, 6.641], [5.4, 5.696, 3.364], [1.447, 5.486, 3.14], [1.846, 10.297, 11.935], [5.542, 12.032, 2.391], [0.176, 1.823, 3.096], [5.682, 11.257, 6.197], [8.311, 13.925, 5.369], [13.063, 10.267, 13.384], [3.646, 0.164, 1.99], [11.343, 9.992, 8.571], [10.669, 8.31, 4.994], [14.593, 7.491, 5.843], [14.517, 11.348, 5.315], [9.943, 9.803, 0.944], [10.277, 2.624, 0.387], [11.292, 11.682, 3.899], [14.281, 3.578, 6.57], [2.517, 9.442, 7.973], [7.199, 8.92, 3.336]], "Te": [[7.903, 6.805, 14.523], [12.633, 6.306, 7.939], [4.619, 5.242, 8.164], [0.758, 0.153, 13.291], [0.135, 14.558, 4.905], [5.066, 11.723, 10.071], [3.132, 9.077, 3.798], [12.018, 6.429, 0.166], [10.752, 4.867, 9.33], [5.142, 8.652, 10.412], [7.686, 3.319, 5.945], [1.396, 11.67, 1.231], [9.711, 5.931, 1.927], [7.504, 3.09, 12.356], [2.367, 4.019, 0.835], [1.781, 14.37, 10.776], [12.305, 14.035, 6.908], [12.127, 3.648, 12.042], [2.945, 3.147, 9.265], [7.653, 8.968, 11.462], [14.428, 7.071, 9.861], [1.273, 1.759, 7.16], [5.633, 4.255, 13.931], [7.186, 3.907, 9.717], [5.606, 14.656, 10.575], [6.26, 1.102, 8.137], [7.611, 11.561, 12.833], [10.809, 1.493, 7.837], [8.434, 6.444, 9.561], [13.782, 9.975, 9.231], [10.038, 6.5, 12.754], [12.74, 13.325, 10.767], [12.775, 2.644, 14.57], [0.826, 4.257, 10.807], [9.176, 5.843, 5.414], [12.241, 13.509, 0.495], [13.575, 2.392, 10.04], [1.019, 7.374, 14.643]]}}, "structure_as_vasp_had_left_it": {"cubic_cell_side_angstrom": 14.663, "positions_angstrom": {"Ga": [[10.799, 11.903, 9.974], [0.671, 9.951, 14.103], [11.124, 13.489, 12.834], [0.245, 9.654, 6.893], [12.809, 7.422, 4.243], [7.964, 13.599, 11.172], [6.017, 3.392, 3.911], [8.556, 14.631, 7.687], [6.921, 7.072, 4.827], [4.081, 11.349, 0.758], [10.617, 13.723, 4.881], [4.433, 11.507, 4.349], [3.327, 5.036, 4.546], [3.637, 8.166, 6.26], [10.308, 0.471, 1.429], [2.688, 2.176, 2.597], [3.072, 12.377, 11.767], [12.224, 9.109, 0.568], [0.822, 10.296, 3.486], [3.965, 11.455, 7.672], [10.348, 12.095, 1.84], [3.637, 8.759, 12.621], [3.212, 0.425, 14.369], [8.522, 1.466, 4.234], [9.44, 8.457, 2.917], [14.452, 4.04, 4.115]], "Se": [[13.834, 8.745, 2.431], [8.52, 13.559, 1.499], [5.874, 7.599, 6.928], [3.127, 13.568, 4.879], [10.901, 1.221, 3.743], [3.6, 2.673, 13.386], [9.369, 0.38, 12.36], [4.485, 13.09, 13.6], [2.778, 13.466, 7.206], [7.159, 2.023, 2.373], [10.168, 11.184, 12.381], [8.61, 12.554, 9.044], [4.853, 9.267, 14.56], [2.37, 6.726, 12.587], [3.786, 2.668, 4.753], [12.395, 5.17, 3.532], [2.578, 5.945, 6.665], [5.396, 5.699, 3.388], [1.462, 5.509, 3.134], [1.846, 10.318, 11.968], [5.634, 12.012, 2.394], [0.199, 1.9, 2.9], [5.784, 11.104, 6.251], [8.211, 13.928, 5.373], [13.096, 10.283, 13.406], [3.717, 0.193, 1.978], [11.355, 10.023, 8.587], [10.672, 8.311, 4.992], [14.618, 7.518, 5.822], [14.608, 11.427, 5.384], [9.956, 9.826, 0.959], [10.205, 2.631, 0.423], [11.278, 11.688, 3.957], [14.124, 3.497, 6.443], [2.525, 9.461, 7.99], [7.195, 8.918, 3.37]], "Te": [[7.966, 6.855, 14.411], [12.685, 6.301, 7.9], [4.556, 5.148, 8.195], [0.795, 0.198, 13.34], [14.437, 0.038, 4.682], [5.067, 11.718, 10.11], [3.184, 9.104, 3.831], [12.054, 6.442, 0.207], [10.727, 4.85, 9.197], [5.131, 8.643, 10.406], [7.682, 3.324, 5.987], [1.451, 11.721, 1.275], [9.675, 5.943, 1.885], [7.55, 3.09, 12.346], [2.429, 4.067, 0.835], [1.744, 14.361, 10.811], [12.136, 13.904, 7.02], [11.959, 3.626, 11.933], [2.897, 3.017, 9.154], [7.672, 8.932, 11.408], [14.479, 6.973, 9.871], [0.993, 1.525, 6.858], [5.675, 4.305, 13.887], [7.202, 3.848, 9.689], [5.589, 14.658, 10.659], [6.174, 1.071, 8.192], [7.625, 11.507, 12.849], [10.738, 1.405, 7.945], [8.414, 6.413, 9.506], [13.786, 9.953, 9.269], [10.173, 6.499, 12.72], [12.716, 13.403, 10.795], [12.675, 2.678, 14.477], [0.877, 4.201, 10.729], [9.204, 5.822, 5.402], [12.262, 13.543, 0.543], [13.568, 2.35, 10.05], [1.03, 7.404, 0.018]]}}, "notes_on_the_results": {"why_null": "Values of tauc_gap_ev that aren't known to be sound are left out. Values of youngs_modulus_gpa, bulk_modulus_gpa and shear_modulus_gpa that aren't known to be sound are left out."}, "run_times": ["melt and quench on a learned NEP in LAMMPS, and an anneal on PET-MAD-S 1.6, 6 runs (100 atoms): 704 to 788 s each on 4 vCPUs (Intel Xeon).", "r²SCAN+rVV10 relaxation in our DFT code, 6 runs (100 atoms): 110 to 384 s each on 8 vCPUs (AMD EPYC, Intel Xeon).", "r²SCAN optical spectrum and HSE06 levels in our DFT code, 6 runs (100 atoms): 127 to 259 s each on 16 vCPUs (AMD EPYC, Intel Xeon)."]}